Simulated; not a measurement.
{"material": "amorphous Ge₂₇Ga₁₄Si₁₃Te₄₆", "nominal_atomic_percent": {"Ga": 14.0, "Ge": 27.0, "Si": 13.0, "Te": 46.0}, "how_its_cells_were_made": "A learned potential (a NEP) cooled 6 melts of about 100 atoms (starting temperature 1200 K) at 0.7 K/ps, under 0.3 GPa, and another, PET-MAD, annealed them. VASP, in r²SCAN+rVV10 without spin, then relaxed each glass's atoms and volume at 0 K. The melts were cooled under a load, which was chosen to bring six trial glasses near their measured densities. So fast a quench leaves more disorder than a real glass has, and the composition may really crystallise or unmix.", "cell": "Number 2 of 6. One cell's values scatter about the glass's.", "atoms_in_the_cell": {"Ga": 14, "Ge": 27, "Si": 13, "Te": 46}, "structure": {"method": "A learned potential's quench, last relaxed in r²SCAN+rVV10 by our DFT code.", "cubic_cell_side_angstrom": 14.391, "positions_angstrom": {"Ga": [[5.24, 7.42, 3.64], [6.08, 0.32, 4.15], [8.16, 8.08, 13.7], [8.82, 8.73, 4.0], [3.54, 6.87, 8.69], [11.47, 1.83, 13.62], [12.31, 5.3, 0.61], [2.51, 8.45, 5.49], [13.49, 14.27, 2.2], [0.44, 8.37, 2.08], [5.82, 12.26, 9.87], [6.05, 5.26, 11.1], [9.37, 6.15, 6.79], [9.12, 14.2, 1.5]], "Ge": [[5.67, 0.63, 0.2], [7.08, 6.96, 6.95], [11.22, 10.97, 11.62], [11.22, 3.56, 9.49], [0.24, 4.64, 0.55], [8.0, 10.97, 13.28], [3.56, 14.39, 7.51], [10.85, 9.53, 9.64], [7.98, 12.05, 1.29], [8.41, 7.54, 1.84], [13.67, 3.57, 9.4], [2.68, 2.02, 2.4], [1.84, 3.27, 6.29], [5.78, 3.28, 7.16], [12.67, 6.35, 4.34], [5.52, 4.71, 0.66], [9.46, 13.04, 5.62], [12.57, 1.51, 5.7], [11.63, 13.96, 9.55], [3.81, 4.77, 11.86], [7.04, 10.67, 8.38], [5.0, 5.64, 7.16], [4.16, 2.58, 0.53], [11.94, 13.47, 5.63], [3.85, 8.58, 1.96], [10.51, 5.93, 8.95], [12.93, 2.07, 3.24]], "Si": [[1.27, 6.76, 0.45], [13.21, 6.54, 11.67], [13.67, 9.99, 13.57], [5.2, 14.09, 12.39], [0.4, 1.34, 6.59], [10.9, 2.54, 7.2], [0.33, 4.83, 11.15], [3.01, 2.75, 12.84], [0.15, 7.87, 13.04], [6.75, 8.46, 5.17], [0.77, 3.4, 13.0], [2.25, 6.01, 10.54], [7.13, 8.33, 8.89]], "Te": [[1.71, 13.74, 5.74], [8.76, 0.74, 3.94], [11.5, 13.79, 0.41], [13.77, 11.54, 11.58], [5.92, 10.7, 5.95], [9.9, 2.32, 11.48], [11.14, 9.69, 13.86], [9.08, 7.68, 10.48], [9.54, 10.78, 7.64], [9.25, 12.62, 11.4], [9.58, 0.46, 7.91], [2.86, 0.43, 11.77], [2.04, 8.42, 11.53], [10.87, 8.0, 5.58], [11.04, 3.23, 1.66], [8.0, 1.7, 0.09], [1.68, 14.19, 1.54], [7.37, 4.01, 9.29], [3.35, 10.39, 3.88], [5.36, 7.84, 10.59], [3.29, 12.4, 9.15], [0.01, 8.51, 4.62], [5.37, 11.51, 12.5], [11.14, 5.62, 12.7], [12.13, 7.56, 1.92], [4.45, 2.4, 4.32], [6.92, 5.43, 2.78], [3.79, 6.53, 14.01], [13.38, 12.26, 3.85], [7.45, 5.27, 13.33], [13.87, 1.31, 12.8], [0.78, 10.76, 1.0], [6.34, 9.28, 1.22], [9.56, 3.9, 5.55], [3.44, 2.62, 8.43], [9.57, 11.09, 3.15], [12.83, 12.23, 7.79], [0.66, 3.76, 3.04], [14.29, 4.89, 7.26], [5.46, 13.1, 2.05], [6.02, 14.09, 6.71], [12.75, 7.55, 9.28], [3.43, 6.0, 5.01], [14.14, 0.98, 9.07], [2.33, 9.02, 7.94], [6.66, 0.33, 10.43]]}}, "density": {"method": "The volume that VASP's r²SCAN+rVV10 gave after the learned potential's quench.", "known_error": "It was about 4% under the measured density in 32 chalcogenide glasses and films.", "g_per_cm3": 5.11}, "thermal_conductivity": {"method": "Calculated by the harmonic theory of Allen and Feldman, in r²SCAN+rVV10 without spin, by our plane-wave PAW DFT code. That relaxed the cell's atoms again at its volume, to 0.003 eV/Å, and found its force constants by perturbation theory, at 420 eV and Γ. They were interpolated to 4×4×4 wavevectors. The long-ranged forces of the Born charges are left out in this cell, where the filled and empty levels at that k-point, which may be a defect's, lie within 0.5 eV, and the levels there are smeared by 0.05 eV. A mode's diffusivity sums its couplings to the others by the heat flux, and we gave that sum's delta function a Gaussian's standard deviation of 0.39 meV, which is four spacings of the lower half of the modes. The modes have Bose–Einstein statistics, and the structure is frozen at every temperature. Anharmonicity, the long free paths of sound waves, any electrons' heat and a film's interfaces are left out.", "known_error": "It usually reads low, and it failed its check on changes. For about 35 chalcogenide glasses and films at room temperature, it gave a median of about 0.75 of the measured value, and 0.6 to 1.15 for eight in ten. Most bulk selenides read about 0.7, as did Ge₂Sb₂Te₅, the best-measured film, while one laboratory's films and two Te-rich glasses mostly read high. It followed the changes among bulk Ge–Ga–Se glasses, but among like tellurides it did worse than assuming none. Other temperatures are unchecked, and many such glasses soften or crystallise below 600 K.", "at_300_k_w_per_m_k": 0.16, "along_x_y_and_z_at_300_k_w_per_m_k": [0.161, 0.136, 0.183], "by_temperature_w_per_m_k": {"100 K": 0.147, "150 K": 0.154, "200 K": 0.158, "250 K": 0.159, "300 K": 0.16, "400 K": 0.161, "500 K": 0.161, "600 K": 0.161}}, "run_times": ["r²SCAN+rVV10 relaxation, perturbation theory and Allen–Feldman sums in our DFT code (100 atoms): 3,476 s on 16 vCPUs (AMD EPYC)."]}